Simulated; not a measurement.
{"formula": "CsB9H14", "space_group": "P-1", "property": "relaxed structure and formation energy", "method": {"name": "r²SCAN", "program": "dft", "known_error": "On compounds other than oxides and halides in our tests, it missed measured formation enthalpies by 0.06 eV per atom and volumes by 1.6% on average. Its competing phases and elements may have used any of our builds. Put on one zero, their energies agreed within 0.13 meV per atom in nine of ten, but about one magnetic run in fifty ended in another state."}, "notes": ["The hull is built from a list of measured and predicted phases of these elements, in the same method. Most of those were relaxed by a learned potential and then loosely by DFT, which in a few left the potential's cell as it was.", "The formation energy leaves out zero-point energy, which matters with so much hydrogen.", "A label such as B1 counts that element's sites, in the structure's order.", "The formation energy is relative to bcc Cs, α-rhombohedral B and H₂ molecules.", "Our list of phases has no other structure of this formula, so none was compared.", "The gap in r²SCAN is typically 20 to 30% too narrow, by our tests."], "values": {"formation_energy_eV_per_atom": -0.19, "energy_above_hull_meV_per_atom": 71, "cohesive_energy_eV_per_atom": 3.9, "band_gap_eV": 4.06, "gap_is_direct": false, "least_direct_gap_eV": 4.08, "density_g_per_cm3": 1.68, "volume_Å3_per_atom": 10.09, "magnetic_order": "none", "dimensions_of_bonding": 3, "is_polar": false, "nearest_neighbours_Å": {"B–H": 1.19, "Cs–H": 2.87}, "neighbours": {"Cs": "13 H at 2.87 to 3.57 Å", "B1, B2 and B3": "1 H at 1.19 to 1.20 Å and 5 B at 1.71 to 1.80 Å", "B4 and B7": "2 H (1 at 1.19 and 1 at 1.33 to 1.37 Å) (104 to 107° apart) and 4 B at 1.73 to 1.95 Å", "B5": "2 H at 1.19 and 1.29 Å (110° apart) and 4 B at 1.73 to 1.87 Å", "B6": "2 H at 1.20 Å (113° apart) and 3 B (1 at 1.73, 1 at 1.85 and 1 at 1.89 Å)", "B8": "3 H (1 at 1.19, 1 at 1.30 and 1 at 1.32 Å) and 3 B (1 at 1.71, 1 at 1.78 and 1 at 1.80 Å)", "B9": "3 H (1 at 1.20, 1 at 1.21 and 1 at 1.36 Å) and 3 B (1 at 1.76, 1 at 1.87 and 1 at 1.95 Å)", "H1, H3, H5, H8 and H11": "1 B at 1.19 to 1.20 Å and 1 Cs at 2.99 to 3.33 Å", "H2 and H7": "1 B at 1.19 to 1.21 Å", "H4 and H9": "1 B at 1.19 to 1.20 Å and 2 Cs at 3.11 to 3.53 Å", "H6 and H12": "1 B at 1.20 Å and 1 Cs at 2.87 to 2.96 Å", "H10, H13 and H14": "2 B at 1.29 to 1.37 Å (83 to 90° apart)"}, "shortest_distances_of_other_pairs_Å": {"Cs–B": 3.72}, "lowest_mixture_of_other_formulas": [{"formula": "Cs2B12H12", "space_group": "Fm-3", "share_of_atoms": 0.542, "formation_energy_eV_per_atom": -0.427, "structure_is_from": "the Materials Project"}, {"formula": "B14H16", "space_group": "C2/c", "share_of_atoms": 0.268, "formation_energy_eV_per_atom": -0.108, "structure_is_by_analogy": true}, {"formula": "H2", "share_of_atoms": 0.191}], "energy_above_that_mixture_meV_per_atom": 71}, "measured": ["The calculation began from the structure of COD 4031242 (Journal of the Chemical Society. Dalton Transactions, Inorganic Chemistry, page 986, 1972).", "Measured: volume 10.08 Å³/atom (diffraction)."], "structure": {"cell": {"a": 5.717, "b": 8.786, "c": 9.808, "alpha": 87.53, "beta": 83.55, "gamma": 81.73}, "sites": [["Cs", "2i", 0.0887, 0.2814, 0.2844], ["B", "2i", 0.1127, 0.1405, 0.7712], ["B", "2i", 0.1391, 0.3148, 0.8521], ["B", "2i", 0.177, 0.3044, 0.6691], ["B", "2i", 0.2571, 0.1292, 0.9183], ["B", "2i", 0.2838, 0.1142, 0.6148], ["B", "2i", 0.3508, 0.9951, 0.7698], ["B", "2i", 0.3819, 0.3851, 0.7531], ["B", "2i", 0.4062, 0.296, 0.9179], ["B", "2i", 0.4655, 0.2757, 0.5813], ["H", "2i", 0.0305, 0.6058, 0.0946], ["H", "2i", 0.0782, 0.9013, 0.2215], ["H", "2i", 0.1806, 0.0809, 1.0268], ["H", "2i", 0.0342, 0.3855, 0.6084], ["H", "2i", 0.199, 0.0683, 0.5213], ["H", "2i", 0.2959, 0.8679, 0.785], ["H", "2i", 0.3385, 0.7318, 0.3821], ["H", "2i", 0.4505, 0.3592, 0.0145], ["H", "2i", 0.4166, 0.5158, 0.7409], ["H", "2i", 0.4303, 0.688, 0.1827], ["H", "2i", 0.4604, 0.3369, 0.4699], ["H", "2i", 0.4401, 0.0028, 0.2321], ["H", "2i", 0.5081, 0.1192, 0.5806], ["H", "2i", 0.482, 0.1473, 0.9281]], "relaxed_in": "r²SCAN", "before_relaxation": {"source": "a measured one from the Crystallography Open Database", "space_group": "P-1", "cell": {"a": 5.686, "b": 8.78, "c": 9.877, "alpha": 87.53, "beta": 82.01, "gamma": 82.53}, "sites": [["Cs", "2i", 0.0836, 0.2788, 0.2927], ["B", "2i", 0.1138, 0.142, 0.7776], ["B", "2i", 0.1471, 0.3162, 0.8563], ["B", "2i", 0.1833, 0.3049, 0.6739], ["B", "2i", 0.2613, 0.1335, 0.9216], ["B", "2i", 0.2825, 0.1151, 0.6192], ["B", "2i", 0.3537, 0.9961, 0.7715], ["B", "2i", 0.3904, 0.3885, 0.7539], ["B", "2i", 0.4151, 0.3, 0.9171], ["B", "2i", 0.4742, 0.2751, 0.5802], ["H", "2i", 0.01, 0.609, 0.103], ["H", "2i", 0.02, 0.898, 0.21], ["H", "2i", 0.116, 0.123, 0.992], ["H", "2i", 0.127, 0.395, 0.624], ["H", "2i", 0.164, 0.088, 0.558], ["H", "2i", 0.334, 0.876, 0.776], ["H", "2i", 0.348, 0.745, 0.392], ["H", "2i", 0.411, 0.339, 0.011], ["H", "2i", 0.421, 0.498, 0.741], ["H", "2i", 0.443, 0.675, 0.177], ["H", "2i", 0.454, 0.35, 0.478], ["H", "2i", 0.457, 0.002, 0.224], ["H", "2i", 0.464, 0.082, 0.587], ["H", "2i", 0.47, 0.161, 0.928]]}}, "notes_on_the_results": {"notes": ["DFT reaches this structure both by itself and after a learned potential has taken the relaxation's first steps. No distortion of lower symmetry was looked for, except any that an order of spins or orbitals brings, so the crystal may be unstable against one.", "Through its 1 to 3 H, each B shares corners with 0 to 2 B (B–H–B 83 to 90°). That count leaves out Cs.", "The relaxed crystal is itself among the listed phases, one from the Materials Project, and the Materials Project or the COD lists a sample in its space group.", "No moments survive from a start with parallel spins.", "The band gap is indirect, from a point near k = (0.46, −0.1, 0.58) to the zone-boundary point k = (0.5, 0.5, 0). The least direct gap lies at the zone-boundary point k = (0.5, 0.5, 0). Here k is in the reciprocal axes of the conventional cell."]}, "run_times": {"relaxation_and_ground_state": ["The learned potential PET-MAD, first guess at the structure, which DFT may not use (48 atoms): 25 s on 4 vCPUs (AMD EPYC).", "r²SCAN single point, 3 runs (48 atoms): from 12 s (24 k-points, spin-polarised) to 21 s (84 k-points) on 16 vCPUs (AMD EPYC), summing to 46 s.", "r²SCAN relaxation, 2 runs (48 atoms): 19 s (16 k-points, 11 steps) and 23 s (24 k-points, 12 steps) on 16 vCPUs (AMD EPYC).", "r²SCAN single point with band energies, 3 runs (48 atoms, 24 k-points): from 7 s (bands at 15 k-points) to 17 s (bands at 86 k-points) on 16 vCPUs (AMD EPYC), summing to 40 s.", "Together these used 36 vCPU-minutes."]}}